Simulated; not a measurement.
{"material": "amorphous Ba₀.₆Si₀.₄O₁.₄ on 4H-SiC", "family": "amorphous insulators on GaN and silicon carbide", "design": {"channel": "4H-SiC", "host": "Ba", "guest": "Si", "share": 0.4, "nitrogen": 0}, "what": "one cell of amorphous Ba₀.₆Si₀.₄O₁.₄", "formula": "Ba25O59Si17", "method": "Quenched from the melt with the learned potential PET-MAD, which also gave the vibrations, and relaxed with its cell in r²SCAN (our DFT code). The gap with vibrations is from one snapshot, so its difference from the gap at rest is noisy. A gap is at Γ. It passes over one filled level for every 20 anions, and up to as many empty ones that are spread over fewer than ten atoms. The optical permittivity is from r²SCAN in VASP.", "check_against_measurements": {"summary": "Barriers for holes were compared with 18 photoemission values from three groups, mostly of simple oxides on GaN. A change of insulator within one group's values was 0.63 eV off, against 1.03 eV for predicting no change, but among the metal oxides alone it was hardly better than predicting no change. Barriers for electrons failed the same check (1.6 eV off, no better than no change), and oxynitrides, the interface's own dipole and the other properties are unchecked.", "properties": {"barrier for holes": {"bar": "missed, with an error in a change of 0.63 eV, where 0.5 was allowed and predicting no change gives 1.03", "least_change_taken_as_resolved": "0.65 eV"}}, "failed": {"barrier for electrons": "an error in a change of 1.63 eV, against a bar of 0.50 and 1.60 for predicting no change"}}, "known_limit": "Against 12 measured cases on GaN and SiC, ten of this method's conduction edges were within about 0.8 eV, as often high as low. MgO's was about 3 eV too low, and that of an oxide of Al and Ti 1.5 eV too high. So a change in the barrier for electrons between insulators was no better than predicting none.", "caveats": ["By our own rule, a cell is partly crystallised if its cations' strongest Bragg peak is over half a perfect crystal's. Glassy ones have 0.15 to 0.4 of it, and some lie between.", "The hybrid's gaps of these glasses can miss those of real films by about 2 eV either way. Silica's is 9.9 eV against a measured 8.9 (Afanas'ev and Stesmans, 2000), and MgO's barriers on GaN are 2.3 eV for holes and 0.1 for electrons, against a measured 1.2 and 2.8 (Supardan and colleagues, 2019)."], "quench_ps": 13.8, "partly_crystallised": false, "density_g_cm3": 4.417, "optical_permittivity_zz": 2.848, "gap_ev": {"r2scan": 4.279, "hse06": 5.181, "dielectric_dependent_pbe0": 6.785, "dielectric_dependent_pbe0_with_vibrations": 6.583}, "cations": {"Ba": {"anions_around": 6.64, "median_bond_angstrom": 2.771}, "Si": {"anions_around": 4.0, "median_bond_angstrom": 1.633}}, "largest_force_left_ev_angstrom": 0.12, "structure_from_learned_potential": {"lattice_angstrom": [[12.275, 0.0, 0.0], [0.0, 12.275, 0.0], [0.0, 0.0, 12.275]], "sites_fractional": [["O", 0.8031, 0.2433, 0.7694], ["Ba", 0.8082, 0.441, 0.642], ["Ba", 0.0726, 0.1782, 0.2083], ["O", 0.2538, 0.6389, 0.5314], ["Ba", 0.5804, 0.537, 0.3742], ["O", 0.0118, 0.5672, 0.0738], ["O", 0.0273, 0.9127, 0.9947], ["Ba", 0.9091, 0.115, 0.9415], ["O", 0.8788, 0.2419, 0.1866], ["O", 0.4718, 0.9928, 0.2589], ["Ba", 0.8539, 0.4111, 0.0694], ["O", 0.7478, 0.4147, 0.8709], ["O", 0.479, 0.6961, 0.9606], ["O", 0.8277, 0.95, 0.0707], ["Si", 0.016, 0.6636, 0.1627], ["Ba", 0.3394, 0.1415, 0.6129], ["O", 0.2755, 0.7891, 0.9484], ["O", 0.6791, 0.1929, 0.4052], ["Ba", 0.7228, 0.1069, 0.1888], ["O", 0.2154, 0.0963, 0.9921], ["O", 0.9527, 0.626, 0.2768], ["Ba", 0.1489, 0.9507, 0.8223], ["O", 0.5303, 0.3398, 0.3473], ["Si", 0.8203, 0.9058, 0.7063], ["O", 0.511, 0.9341, 0.6659], ["O", 0.3856, 0.5182, 0.8714], ["O", 0.7324, 0.9263, 0.3332], ["O", 0.5854, 0.2696, 0.826], ["O", 0.2956, 0.8822, 0.3088], ["O", 0.736, 0.2285, 0.9793], ["Ba", 0.6035, 0.0136, 0.4953], ["Si", 0.1681, 0.2033, 0.9291], ["Si", 0.0211, 0.8145, 0.6217], ["O", 0.3999, 0.5412, 0.0874], ["O", 0.7534, 0.709, 0.301], ["O", 0.7204, 0.8484, 0.7684], ["O", 0.3201, 0.854, 0.7147], ["Si", 0.5173, 0.921, 0.1573], ["O", 0.4661, 0.8828, 0.8776], ["Ba", 0.266, 0.6512, 0.7558], ["Si", 0.7121, 0.2798, 0.8597], ["O", 0.1101, 0.5293, 0.83], ["O", 0.7724, 0.6206, 0.9229], ["O", 0.8924, 0.7998, 0.6574], ["Si", 0.4582, 0.561, 0.9719], ["Ba", 0.3266, 0.3053, 0.3737], ["O", 0.7923, 0.9779, 0.5976], ["Si", 0.8274, 0.5986, 0.3182], ["Ba", 0.1504, 0.3644, 0.7172], ["Ba", 0.6019, 0.7391, 0.6331], ["O", 0.6498, 0.5575, 0.7497], ["Ba", 0.0695, 0.5617, 0.4474], ["Si", 0.5918, 0.2832, 0.4502], ["O", 0.8384, 0.5586, 0.4436], ["Ba", 0.338, 0.6784, 0.2348], ["O", 0.4647, 0.584, 0.5625], ["O", 0.0856, 0.272, 0.0103], ["Ba", 0.6902, 0.8228, 0.9671], ["Si", 0.6862, 0.5353, 0.875], ["O", 0.0962, 0.1674, 0.8193], ["O", 0.9883, 0.1692, 0.4311], ["O", 0.8977, 0.9752, 0.7882], ["O", 0.5765, 0.9974, 0.0715], ["Si", 0.4189, 0.9299, 0.7574], ["Ba", 0.9754, 0.6798, 0.8834], ["O", 0.059, 0.9423, 0.6056], ["O", 0.9394, 0.7653, 0.1169], ["Ba", 0.9315, 0.9356, 0.4076], ["O", 0.593, 0.8201, 0.205], ["Ba", 0.1994, 0.4655, 0.0035], ["Ba", 0.4487, 0.1527, 0.947], ["Si", 0.3503, 0.0028, 0.3231], ["Ba", 0.941, 0.1291, 0.6484], ["Ba", 0.2496, 0.8467, 0.5139], ["Ba", 0.8394, 0.3276, 0.3672], ["O", 0.2677, 0.2828, 0.8881], ["O", 0.9932, 0.353, 0.5495], ["O", 0.5836, 0.516, 0.9591], ["Si", 0.0673, 0.271, 0.4685], ["Ba", 0.4949, 0.4114, 0.6992], ["O", 0.0915, 0.7611, 0.7192], ["O", 0.5922, 0.7813, 0.421], ["Si", 0.946, 0.8999, 0.0986], ["O", 0.6586, 0.3818, 0.5148], ["O", 0.1036, 0.3407, 0.3608], ["O", 0.9997, 0.9609, 0.2042], ["O", 0.3746, 0.0236, 0.4508], ["Ba", 0.2015, 0.9235, 0.1192], ["O", 0.0382, 0.7618, 0.5014], ["O", 0.3686, 0.0478, 0.7906], ["O", 0.4182, 0.8559, 0.0909], ["O", 0.2798, 0.098, 0.2658], ["Si", 0.3467, 0.546, 0.5134], ["O", 0.3577, 0.5244, 0.3814], ["O", 0.5012, 0.2319, 0.533], ["Si", 0.6692, 0.8121, 0.3199], ["Si", 0.4026, 0.8045, 0.9649], ["O", 0.3087, 0.4347, 0.5783], ["O", 0.1379, 0.6974, 0.1961], ["O", 0.7745, 0.5018, 0.247], ["O", 0.1714, 0.2284, 0.5376]]}, "structure_after_r2scan": {"lattice_angstrom": [[12.361, 0.098, 0.252], [0.098, 12.357, -0.318], [0.252, -0.318, 11.962]], "sites_fractional": [["O", 0.8648, 0.3335, 0.7468], ["Ba", 0.8419, 0.5202, 0.6141], ["Ba", 0.074, 0.1794, 0.2142], ["O", 0.2863, 0.6619, 0.5008], ["Ba", 0.5789, 0.5059, 0.3502], ["O", 0.029, 0.5584, 0.0999], ["O", 0.0161, 0.8966, 0.0091], ["Ba", 0.9144, 0.1005, 0.9806], ["O", 0.8686, 0.223, 0.1787], ["O", 0.469, 0.0015, 0.2607], ["Ba", 0.8746, 0.4003, 0.0515], ["O", 0.7012, 0.4119, 0.883], ["O", 0.4604, 0.725, 0.927], ["O", 0.8199, 0.9319, 0.0978], ["Si", 0.0187, 0.6586, 0.1903], ["Ba", 0.3247, 0.1794, 0.6658], ["O", 0.2585, 0.8116, 0.94], ["O", 0.6934, 0.1734, 0.4377], ["Ba", 0.7107, 0.0923, 0.2236], ["O", 0.1566, 0.1013, 0.9989], ["O", 0.9372, 0.6335, 0.3021], ["Ba", 0.1177, 0.9497, 0.8301], ["O", 0.5591, 0.2959, 0.3322], ["Si", 0.8015, 0.8929, 0.728], ["O", 0.4916, 0.0391, 0.7091], ["O", 0.4166, 0.5196, 0.8697], ["O", 0.695, 0.9029, 0.3475], ["O", 0.6643, 0.2431, 0.7422], ["O", 0.296, 0.8919, 0.3222], ["O", 0.7783, 0.2272, 0.9226], ["Ba", 0.5818, 0.0176, 0.5128], ["Si", 0.1398, 0.2066, 0.9233], ["Si", 0.0078, 0.782, 0.6434], ["O", 0.4118, 0.5842, 0.0862], ["O", 0.7355, 0.7053, 0.2553], ["O", 0.6973, 0.8554, 0.8023], ["O", 0.4278, 0.8308, 0.6642], ["Si", 0.5081, 0.9286, 0.1484], ["O", 0.4301, 0.9253, 0.8733], ["Ba", 0.2893, 0.6443, 0.7481], ["Si", 0.7551, 0.2998, 0.8167], ["O", 0.1439, 0.5381, 0.8503], ["O", 0.8112, 0.5945, 0.9105], ["O", 0.9008, 0.7982, 0.7346], ["Si", 0.469, 0.5959, 0.9652], ["Ba", 0.3437, 0.2811, 0.3839], ["O", 0.7685, 0.902, 0.5979], ["Si", 0.806, 0.6056, 0.3092], ["Ba", 0.0909, 0.3762, 0.7353], ["Ba", 0.604, 0.7258, 0.6125], ["O", 0.6689, 0.5679, 0.7448], ["Ba", 0.1147, 0.5541, 0.4252], ["Si", 0.6031, 0.2726, 0.4562], ["O", 0.7681, 0.6049, 0.4394], ["Ba", 0.3596, 0.694, 0.269], ["O", 0.4742, 0.5635, 0.5568], ["O", 0.0671, 0.2957, 0.0036], ["Ba", 0.7059, 0.7826, 0.9998], ["Si", 0.6994, 0.5426, 0.8712], ["O", 0.0666, 0.1634, 0.8157], ["O", 0.9904, 0.1973, 0.4327], ["O", 0.8457, 0.0064, 0.7836], ["O", 0.588, 0.9909, 0.0684], ["Si", 0.4106, 0.9424, 0.7388], ["Ba", 0.0059, 0.6793, 0.9115], ["O", 0.0278, 0.8969, 0.584], ["O", 0.9431, 0.7542, 0.1364], ["Ba", 0.8955, 0.8492, 0.4151], ["O", 0.5695, 0.8173, 0.1883], ["Ba", 0.2289, 0.4569, 0.0071], ["Ba", 0.628, 0.0677, 0.8635], ["Si", 0.3464, 0.0127, 0.3311], ["Ba", 0.9298, 0.1349, 0.6415], ["Ba", 0.2479, 0.8671, 0.5343], ["Ba", 0.8381, 0.3252, 0.3676], ["O", 0.2428, 0.2694, 0.8686], ["O", 0.0035, 0.3961, 0.5261], ["O", 0.603, 0.585, 0.9646], ["Si", 0.0757, 0.2912, 0.4685], ["Ba", 0.5301, 0.4074, 0.6956], ["O", 0.1103, 0.7571, 0.7189], ["O", 0.554, 0.7384, 0.3869], ["Si", 0.9394, 0.8879, 0.122], ["O", 0.664, 0.3825, 0.503], ["O", 0.1356, 0.3356, 0.3552], ["O", 0.9898, 0.9507, 0.2293], ["O", 0.3683, 0.0492, 0.4595], ["Ba", 0.1898, 0.9222, 0.1364], ["O", 0.9818, 0.6842, 0.554], ["O", 0.2884, 0.9864, 0.7202], ["O", 0.4032, 0.8781, 0.0838], ["O", 0.2724, 0.0971, 0.2679], ["Si", 0.3548, 0.5463, 0.506], ["O", 0.3654, 0.4999, 0.3742], ["O", 0.4991, 0.245, 0.5386], ["Si", 0.6383, 0.7936, 0.3033], ["Si", 0.3841, 0.8322, 0.9529], ["O", 0.284, 0.4667, 0.5839], ["O", 0.1312, 0.6977, 0.2401], ["O", 0.7858, 0.493, 0.2412], ["O", 0.1594, 0.2459, 0.5569]]}, "run_times": ["r²SCAN and HSE06 on the channel's crystal in our DFT code (8 atoms): 8 s on 16 vCPUs (Intel Xeon).", "melt, quench and vibrations of the glass with PET-MAD, 6 runs (101 atoms): 2,441 to 2,555 s each on 4 vCPUs (AMD EPYC).", "r²SCAN relaxation of the glass in our DFT code, 6 runs (101 atoms): 226 to 687 s each on 16 vCPUs (AMD EPYC, Intel Xeon).", "levels of the glass in our DFT code, once with HSE06 and twice with dielectric-dependent PBE0, 6 runs (101 atoms): 217 to 261 s each on 16 vCPUs (AMD EPYC).", "melt and quench of the insulator on the channel with PET-MAD, 10 runs (276 atoms): 920 to 2,690 s each on 16 vCPUs (AMD EPYC, Intel Xeon).", "r²SCAN relaxation of the stack in our DFT code, 10 runs (372 atoms): 213 to 1,163 s each on 16 vCPUs (AMD EPYC, Intel Xeon)."]}